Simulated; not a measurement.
{"formula": "Ca2La3Bi3", "space_group": "P6_3/mcm", "property": "relaxed structure and formation energy", "method": {"name": "r²SCAN+rVV10", "program": "dft", "known_error": "On compounds with a large volume per atom in our tests, it missed measured formation enthalpies by 0.06 eV per atom and volumes by 1.7% on average. Its competing phases and elements may have used any of our builds. Put on one zero, their energies agreed within 0.13 meV per atom in nine of ten, but about one magnetic run in fifty ended in another state."}, "notes": ["A learned potential took the relaxation's first steps, and DFT finished it. No distortion of lower symmetry was looked for, except any that an order of spins or orbitals brings, so the crystal may be unstable against one.", "The values with spin–orbit coupling rest on a further run, with no atom moved and the spins started along c. All the others leave it out. In our tests on four compounds of Pb, formation energies lay 0.12 eV per atom below measured enthalpies on average without the coupling, and 0.03 below with it.", "The hull is built from a list of measured and predicted phases of these elements, in the same method. Most of those were relaxed by a learned potential and then loosely by DFT, which in a few left the potential's cell as it was.", "Without spin–orbit coupling, which lowers free atoms of Tl, Pb, Bi and Po, the cohesive energy is too high.", "The states at the Fermi level are averaged over about 0.1 eV.", "The formation energy is relative to fcc Ca, double hcp La and rhombohedral Bi.", "Our list of phases has no other structure of this formula, so none was compared.", "r²SCAN+rVV10 can give a metal moments that are too large, or that the real one lacks, and can choose the wrong order."], "values": {"formation_energy_eV_per_atom": -0.977, "energy_above_hull_meV_per_atom": 56, "cohesive_energy_eV_per_atom": 4.07, "band_gap_eV": 0.0, "states_at_fermi_level_per_eV_per_atom": 0.36, "unenhanced_sommerfeld_coefficient_mJ_per_K2_per_mol_of_atoms": 0.86, "density_g_per_cm3": 7.06, "volume_Å3_per_atom": 33.04, "magnetic_order": "ferromagnetic", "kind_of_order_is_decided_in_this_method": true, "net_moment_μB_per_formula_unit": 1.72, "formation_energy_with_spin_orbit_eV_per_atom": -0.956, "band_gap_with_spin_orbit_eV": 0.0, "states_at_fermi_level_with_spin_orbit_per_eV_per_atom": 0.39, "dimensions_of_bonding": 3, "is_polar": false, "nearest_neighbours_Å": {"La–Bi": 3.26, "Ca–Bi": 3.38}, "neighbours": {"Ca": "6 Bi at 3.38 Å, 2 Ca at 3.40 Å and 6 La at 4.02 Å", "La": "5 Bi (2 at 3.26, 1 at 3.41 and 2 at 3.67 Å), 4 Ca at 4.02 Å and 6 La (2 at 4.05 and 4 at 4.12 Å)", "Bi": "5 La (2 at 3.26, 1 at 3.41 and 2 at 3.67 Å) and 4 Ca at 3.38 Å"}, "shortest_distances_of_other_pairs_Å": {"Bi–Bi": 3.95}, "lowest_mixture_of_other_formulas": [{"formula": "La2Bi", "space_group": "I4/mmm", "share_of_atoms": 0.45, "formation_energy_eV_per_atom": -0.93, "structure_is_from": "the Materials Project"}, {"formula": "Ca5Bi3", "space_group": "Pnma", "share_of_atoms": 0.4, "formation_energy_eV_per_atom": -1.048, "structure_is_from": "the Materials Project"}, {"formula": "LaBi", "space_group": "Fm-3m", "share_of_atoms": 0.15, "formation_energy_eV_per_atom": -1.305, "structure_is_from": "the Materials Project"}], "energy_above_that_mixture_meV_per_atom": 56}, "structure": {"cell": {"a": 9.479, "c": 6.794}, "sites": [["Ca", "4d", "1/3", "2/3", 0], ["La", "6g", 0.2467, 0, 0.25], ["Bi", "6g", 0.6067, 0, 0.25]], "relaxed_in": "r²SCAN+rVV10", "before_relaxation": {"source": "a calculated one from the Alexandria database", "space_group": "P6_3/mcm", "cell": {"a": 9.546, "c": 6.838}, "sites": [["Ca", "4d", "1/3", "2/3", 0], ["La", "6g", 0.2456, 0, 0.25], ["Bi", "6g", 0.6068, 0, 0.25]]}}, "run_times": {"relaxation_and_ground_state": ["The learned potential PET-MAD, first guess at the structure, which DFT may not use (16 atoms): 14 s on 4 vCPUs (AMD EPYC).", "r²SCAN+rVV10 single point (16 atoms, 36 k-points, spin-polarised): 25 s on 4 vCPUs (AMD EPYC).", "r²SCAN+rVV10 single point, 13 runs: from 11 s (16 atoms, 150 k-points, light settings) to 2.2 min (16 atoms, 150 k-points, spin-polarised, light settings) on 16 vCPUs (AMD EPYC), summing to 12 min.", "r²SCAN+rVV10 relaxation, 2 runs (spin-polarised): 25 s (16 atoms, 96 k-points, 5 steps) and 3.9 min (32 atoms, 144 k-points, 4 steps) on 16 vCPUs (AMD EPYC).", "r²SCAN+rVV10 single point with band energies (16 atoms, 288 k-points, bands at 68 k-points, spin-polarised): 68 s on 16 vCPUs (AMD EPYC).", "r²SCAN+rVV10 single point with density of states (16 atoms, 45 k-points, 360-point k-mesh for the density of states, spin-polarised): 27 s on 16 vCPUs (AMD EPYC).", "r²SCAN+rVV10+SOC single point with density of states (16 atoms, 45 k-points, 360-point k-mesh for the density of states): 76 s on 16 vCPUs (AMD EPYC).", "Together these used 5.2 vCPU-hours."]}}